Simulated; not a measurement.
{"formula": "LaMgCd2", "space_group": "Fm-3m", "property": "Bader charges", "method": {"name": "r²SCAN, with Bader's analysis of the density", "program": "our DFT code", "known_error": "In our tests on over 100 crystals, our DFT code's and VASP's mean charges of an element differed by 0.01 e in the median, and by about 0.3 e at most, in perchlorates, where our DFT code's match a calculation with all the electrons."}, "notes": ["A Bader charge is not an oxidation state: in a salt it's usually smaller, and in an alloy it also counts how the atoms share the space.", "Our own script averages the atoms' charges, and gives any maximum of the density on a bond between two like atoms of a non-metal or metalloid to those atoms.", "Electrons between the atoms, as in an electride, count as an atom's unless the density has a maximum there."], "structure": {"cell": {"a": 7.422}, "sites": [["La", "4a", 0, 0, 0], ["Mg", "4b", 0.5, 0.5, 0.5], ["Cd", "8c", 0.25, 0.25, 0.25]], "relaxed_in": "r²SCAN", "starting_structure": "a calculated one from the Materials Project"}, "values": {"mean_charges_e": {"La": 1.24, "Mg": 1.34, "Cd": -1.29}, "mean_basin_volumes_Å3": {"La": 24.4, "Mg": 9.3, "Cd": 34.2}}, "ground_state": {"method": "r²SCAN", "program": "our DFT code", "energy_above_hull_meV_per_atom": 0, "magnetic_order": "none"}, "run_times": {"this_property": ["Our DFT code, r²SCAN single point with Bader charges (4 atoms, 13×13×13 k-mesh): 9 s on 4 vCPUs (Intel Xeon)."]}}